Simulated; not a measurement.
{"formula": "Cu2MgCr4S8", "space_group": "R-3m", "property": "magnetic ground state among collinear orders", "method": {"name": "r²SCAN", "program": "dft", "known_error": "On insulators without a U in our tests, it told rightly whether a magnet has a net moment or is an antiferromagnet in 124 of 135, missed measured ordered moments by 0.4 μB on average, and gave an order to 9 of 22 that really have none. Its competing phases and elements may have used one too. Put on one zero, their energies agreed within 0.13 meV per atom in nine of ten, but about one magnetic run in fifty ended in another state."}, "notes": ["The moments are spins alone, and a site's is that within a sphere whose radius is about 0.4 of its atom's shortest bond.", "A label such as Cr1 counts that element's sites, in the structure's order."], "caution": "Some of these results are doubtful; see the notes after them.", "values": {"magnetic_order": "ferromagnetic", "kind_of_order_is_decided_in_this_method": true, "net_moment_μB_per_formula_unit": 12.0, "magnetisation_T": 0.55, "site_moments_μB": {"Cu": -0.04, "Cr1": 2.87, "Cr2": 2.76, "S1": -0.05, "S2": -0.06}, "list_of_orders": [{"order": "parallel spins", "energy_meV_per_magnetic_atom": 0}, {"order": "spins opposed in 1/3 of the Cr2–Cr2 pairs at 3.50 Å, 1/6 of the Cr1–Cr2 pairs at 3.59 Å and 2/3 of the Cr2–Cr2 pairs at 6.06 Å", "energy_meV_per_magnetic_atom": 5.2}, {"order": "spins opposed in none of the Cr2–Cr2 pairs at 3.50 Å, half of the Cr1–Cr2 pairs at 3.59 Å and none of the Cr2–Cr2 pairs at 6.06 Å", "energy_meV_per_magnetic_atom": 9.6}]}, "structure": {"cell": {"a": 6.999, "c": 17.822}, "sites": [["Cu", "6c", 0, 0, 0.1406], ["Mg", "3a", 0, 0, 0], ["Cr", "3b", 0, 0, 0.5], ["Cr", "9e", 0.5, 0, 0], ["S", "6c", 0, 0, 0.2635], ["S", "18h", 0.1576, 0.8424, 0.5852]], "relaxed_in": "r²SCAN", "starting_structure": "a calculated one from the Materials Project"}, "ground_state": {"method": "r²SCAN", "program": "dft", "energy_above_hull_meV_per_atom": 20}, "notes_on_the_results": {"notes": ["By their coarse meshes of k-points, the list's energies can be several meV off.", "Learned potentials relaxed some other structures of this formula and put them higher, and DFT didn't calculate them, so one may still be lower.", "This is the lowest state found from nine collinear starts. The list's distances and energies, per Cr, are from rougher runs with fewer k-points, on the structure relaxed from parallel spins. With the two compared states relaxed and with the full k-points, the best other state lies 2.6 meV per Cr higher. The list leaves out further states, from +12.6 up.", "Without a U, the gap in r²SCAN of a compound with moments on an open d shell can be several times too narrow."]}}